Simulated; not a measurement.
{"series": "on bare Pt(111): a precursor of Si dissociates at its bond to H", "what_changes": "the rest of the precursor", "about": "These values are gathered from the members' own records, and the series may have further members that aren't given here. A pair of members is compared in the methods that have both. The methods disagree on it if two put it in opposite orders, each by more than any stated margin, and it's otherwise too close to tell if one is within that margin. Signs are counted likewise. A percentage is null where the mean size is within the margin. Agreement between methods doesn't show that they're right.", "quantities": [{"quantity": "the largest rise on the whole way from the reactants to the products, any desorption included, in eV", "methods_and_checks": ["Plane-wave PAW DFT on slabs in the DFT code, with no zero-point terms. A learned potential proposed the structures, r²SCAN+rVV10 converged them, and any other method is a single point on those. This sort of step missed our check against measurements. Against 10 barriers from the gas to the dissociation of H₂, CH₄ and NH₃ on elemental metals, derived from experiments, r²SCAN+rVV10 was off by 0.34 eV on average (55% of their mean size), and too low in 9. Of 24 differences over 0.3 eV between those cases, r²SCAN+rVV10 had the right sign in 24, and was off by 0.26 eV (35%) on average. Most of the references are for a rigid face, where ours relaxes. That of H₂ on Ru is on the way in from the gas, where ours is a later saddle. No precursor was checked. RPBE has no dispersion term, so can put a state that dispersion binds, as it does a large adsorbed molecule, far too high. The methods' agreement is therefore also counted without it."], "members": [{"member": "SiHMe₃", "note": "No saddle was found. Its own record lists a doubt.", "r²SCAN+rVV10": 0.0}, {"member": "SiH₄", "note": "No saddle was found. Its own record lists a doubt.", "r²SCAN+rVV10": 0.0}]}, {"quantity": "the reaction energy, in eV", "methods_and_checks": ["Plane-wave PAW DFT on slabs in the DFT code, with no zero-point terms. A learned potential proposed the structures, r²SCAN+rVV10 converged them, and any other method is a single point on those. This sort of step missed our check against measurements. Against 10 barriers from the gas to the dissociation of H₂, CH₄ and NH₃ on elemental metals, derived from experiments, r²SCAN+rVV10 was off by 0.34 eV on average (55% of their mean size), and too low in 9. Of 24 differences over 0.3 eV between those cases, r²SCAN+rVV10 had the right sign in 24, and was off by 0.26 eV (35%) on average. Most of the references are for a rigid face, where ours relaxes. That of H₂ on Ru is on the way in from the gas, where ours is a later saddle. No precursor was checked. RPBE has no dispersion term, so can put a state that dispersion binds, as it does a large adsorbed molecule, far too high. The methods' agreement is therefore also counted without it."], "members": [{"member": "SiHMe₃", "note": "Its own record lists a doubt.", "r²SCAN+rVV10": -2.39, "rev-vdW-DF2": -2.01, "RPBE": -0.81}, {"member": "SiH₄", "note": "Its own record lists a doubt.", "r²SCAN+rVV10": -1.98, "rev-vdW-DF2": -1.66, "RPBE": -1.03}], "agreement": {"margin": 0.03, "all methods but RPBE": {"on_each_member's_sign": {"agree": 2, "disagree": 0}, "on_each_pair's_order": {"agree": 1, "disagree": 0}}, "all methods": {"on_each_member's_sign": {"agree": 2, "disagree": 0}, "on_each_pair's_order": {"agree": 0, "disagree": 1}}, "rev-vdW-DF2 against r²SCAN+rVV10": {"on_each_member's_sign": {"agree": 2, "disagree": 0}, "on_each_pair's_order": {"agree": 1, "disagree": 0}, "mean_difference": 0.35, "mean_absolute_difference_as_percent_of_the_mean_size": 16.0, "mean_absolute_difference_in_changes_between_members_as_percent_of_their_mean_size": 14.6}, "RPBE against r²SCAN+rVV10": {"on_each_member's_sign": {"agree": 2, "disagree": 0}, "on_each_pair's_order": {"agree": 0, "disagree": 1}, "mean_difference": 1.27, "mean_absolute_difference_as_percent_of_the_mean_size": 57.9, "mean_absolute_difference_in_changes_between_members_as_percent_of_their_mean_size": 153.7}}}]}